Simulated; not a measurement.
{"formula": "MnCr2TaO8", "space_group": "Cmmm", "property": "a calculation that gave no result", "of": {"calculation": "magnetocrystalline anisotropy", "settings": {"functional": "r2SCAN", "self-consistent": false}}, "method": {"name": "magnetocrystalline anisotropy, for the crystal as relaxed in r²SCAN+U (U = 1.7 eV on Mn and 1 eV on Cr)", "program": "dft"}, "notes": ["The remaining notes are on the crystal's structure and ground state.", "In our tests on oxides, the gap in r²SCAN with a U missed measured ones by 0.5 eV on average, and was about as often too wide as too narrow.", "r²SCAN+U can choose the wrong magnetic order, or give one to a crystal that really has none."], "caution": "The crystal's structure or ground state is in some doubt; see the notes after the results.", "structure": {"cell": {"a": 6.382, "b": 6.441, "c": 5.921}, "sites": [["Mn", "2a", 0, 0, 0], ["Cr", "4l", 0, 0.5, 0.2427], ["Ta", "2d", 0, 0, 0.5], ["O", "4g", 0.3017, 0, 0], ["O", "4h", 0.3087, 0, 0.5], ["O", "8n", 0, 0.1955, 0.2431]], "relaxed_in": "r²SCAN+U (U = 1.7 eV on Mn and 1 eV on Cr)", "starting_structure": "a calculated one from the Alexandria database"}, "ground_state": {"method": "r²SCAN+U", "program": "dft", "energy_above_hull_meV_per_atom": 32, "magnetic_order": "antiferromagnetic", "kind_of_order_is_decided_in_this_method": false}, "notes_on_the_results": {"notes": ["The anisotropy is not settled, since the spins' response to spin–orbit coupling comes out unstable. An unstable response may be the method's fault, or the calculated collinear order may be no minimum.", "The remaining notes are on the crystal's structure and ground state.", "The magnetic order is undecided, since the lowest states are too close to rank with confidence.", "The gap depends on the order: in r²SCAN+U and on the same k-points, another state, with a net moment of 2.0 μB per formula unit, has no gap.", "In its magnetic order, a distortion strains the crystal by up to 0.2% and shifts atoms by up to 0.04 Å, which is averaged out in the structure that is given."]}, "run_times": {"this_calculation": ["r²SCAN single point with force-theorem magnetic anisotropy, stopped by an error, 3 runs (24 atoms, 72 k-points, spin-polarised): 84 s to 2.4 min each on 16 vCPUs (AMD EPYC), summing to 5.4 min."]}}